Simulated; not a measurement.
{"formula": "SrFe2O4", "space_group": "P2_1/m", "property": "electric field gradients and quadrupole couplings", "method": {"name": "r²SCAN+U (U = 2.5 eV on Fe)", "program": "dft", "known_error": "In our tests on 74 crystals, none a known magnet or with a U, 83 quadrupole couplings lay typically 10% from the measured ones, but small ones can be far off, and in four salts with nearly degenerate d orbitals Fe's Mössbauer splittings were mostly 1.6 to 3 times too large."}, "notes": ["The gradients are for atoms at rest. Vzz is the tensor's principal value of largest size. A coupling is the size of eQVzz/h, for the isotope's tabulated quadrupole moment Q (Stone, IAEA, INDC(NDS)-0833, 2021). A site's number counts its element's sites in the structure's order.", "The gradients are those of the magnetic state, whose order, uneven filling of the orbitals or slight distortion can give a site a gradient or an asymmetry that the structure's symmetry forbids. Where it makes a site's atoms differ, the largest is given. An NQR line leaves out the hyperfine field of that order, which would split it.", "The remaining notes are on the crystal's structure and ground state.", "In our tests on oxides, the gap in r²SCAN with a U missed measured ones by 0.5 eV on average, and was about as often too wide as too narrow.", "r²SCAN+U can choose the wrong magnetic order, or give one to a crystal that really has none."], "caution": "The crystal's structure or ground state is in some doubt; see the notes after the results.", "structure": {"cell": {"a": 5.912, "b": 4.011, "c": 7.548, "beta": 101.4}, "sites": [["Sr", "2e", 0.2292, 0.25, 0.4235], ["Fe", "2e", 0.3448, 0.25, 0.8668], ["Fe", "2e", 0.8429, 0.25, 0.8906], ["O", "2e", 0.0403, 0.25, 0.6948], ["O", "2e", 0.1454, 0.25, 0.0741], ["O", "2e", 0.5568, 0.25, 0.6919], ["O", "2e", 0.6402, 0.25, 0.0734]], "relaxed_in": "r²SCAN+U (U = 2.5 eV on Fe)", "starting_structure": "a calculated one from the Open Quantum Materials Database"}, "values": {"sites": {"Sr": {"Vzz_1e21_V_per_m2": -3.77, "asymmetry": 0.47, "isotope": "87Sr", "quadrupole_coupling_size_MHz": 27.8, "highest_NQR_line_MHz": 4.55}, "Fe1": {"Vzz_1e21_V_per_m2": -1.93, "asymmetry": 0.52}, "Fe2": {"Vzz_1e21_V_per_m2": 1.81, "asymmetry": 0.73}, "O1": {"Vzz_1e21_V_per_m2": -2.68, "asymmetry": 0.46, "Vzz_axis": "along b", "isotope": "17O", "quadrupole_coupling_size_MHz": 1.66, "highest_NQR_line_MHz": 0.479}, "O2": {"Vzz_1e21_V_per_m2": 3.13, "asymmetry": 0.39, "Vzz_axis": "along b (towards a neighbouring Fe)", "isotope": "17O", "quadrupole_coupling_size_MHz": 1.94, "highest_NQR_line_MHz": 0.565}, "O3": {"Vzz_1e21_V_per_m2": -2.66, "asymmetry": 0.33, "Vzz_axis": "along b", "isotope": "17O", "quadrupole_coupling_size_MHz": 1.65, "highest_NQR_line_MHz": 0.485}, "O4": {"Vzz_1e21_V_per_m2": 2.7, "asymmetry": 0.47, "Vzz_axis": "towards a neighbouring Fe", "isotope": "17O", "quadrupole_coupling_size_MHz": 1.67, "highest_NQR_line_MHz": 0.483}}}, "ground_state": {"method": "r²SCAN+U", "program": "dft", "energy_above_hull_meV_per_atom": 20, "magnetic_order": "antiferromagnetic"}, "notes_on_the_results": {"notes": ["By Löwdin's projections, O1's p orbital along the axis of Vzz holds 1.74 electrons, and the two across it 1.69 each on average; O2's p orbital along the axis of Vzz holds 1.69 electrons, and the two across it 1.75 each on average; O4's p orbital along the axis of Vzz holds 1.69 electrons, and the two across it 1.75 each on average. These counts move charge from anions to cations, so they compare only between sites with like neighbours, and to about 0.03 electron. In our tests an imbalance of under 0.2 electron followed the gradient poorly.", "The remaining notes are on the crystal's structure and ground state.", "Another structure of this formula, a measured one (COD 1526519) in space group P2_1/c, lies 18 meV per atom below the crystal."]}, "run_times": {"this_property": ["r²SCAN+U single point with electric field gradients (28 atoms, 144 k-points, spin-polarised): 48 s on 16 vCPUs (AMD EPYC).", "r²SCAN+U single point (28 atoms, 144 k-points, spin-polarised): 63 s on 16 vCPUs (AMD EPYC).", "Together these used 30 vCPU-minutes."]}}